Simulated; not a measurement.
{"formula": "Na2PbI4", "space_group": "Cmmm", "property": "phonon spectrum", "method": {"name": "harmonic phonons by finite displacements in r²SCAN+rVV10", "program": "The DFT code for the forces and phonopy 4.13 for the interpolation, with our own scripts for the force constants and sums", "known_error": "In our tests of r²SCAN on insulators without moments, the highest optical frequency at Γ, without any longitudinal shift, was typically 1.3% from the measured one (91 crystals) and the entropy at 298 K 1.2% (62), with nine in ten within about 6 and 4%, but one soft polar mode was 30% too low."}, "notes": ["The force constants are from frozen waves at 6 distinct wavevectors, on a superlattice that is at least 9 Å across.", "The LO–TO splitting is from Born charges and ε∞ found by perturbation theory with r²SCAN.", "The optical frequencies at Γ are without the shift of the longitudinal modes.", "On a superlattice under 10 Å across the displacements may be off by 5% or more, since it has few of the long waves on which they rest.", "The sums over the modes are given whether or not the crystal survives to each temperature, and leave out anharmonicity and thermal expansion.", "An instability between the calculated wavevectors could be missed, as could a weak one to a uniform strain.", "The Debye temperature is that of a Debye spectrum with the same mean frequency, and can lie far from the usual one, which rests on the sound waves.", "The dispersion's lines are in the reciprocal axes of the conventional cell, and run from Γ up to the wave that doubles the primitive cell. A point with * is interpolated, which is least sure for the lowest branches, and can make a real mode imaginary. At ζ = 0 the longitudinal modes have their shift for that direction. On a superlattice under 10 Å across, a low mode with * can be off by half or more, as one was in our test of HfVGe.", "Wavevectors q are in the reciprocal axes of the conventional cell. After ≡ comes the shortest equivalent one.", "The vibrations are calculated without spin–orbit coupling, which can shift them with such heavy atoms.", "The remaining notes are on the crystal's structure and ground state.", "Without spin–orbit coupling, the gap in r²SCAN+rVV10 of a halide of Tl or Pb is typically about 10% too narrow.", "With spin–orbit coupling a gap in r²SCAN+rVV10 is usually too narrow, so it needn't be nearer the real one than the gap without."], "structure": {"cell": {"a": 8.981, "b": 12.824, "c": 4.543}, "sites": [["Na", "4e", 0.25, 0.25, 0], ["Pb", "2c", 0.5, 0, 0.5], ["I", "4g", 0.2434, 0, 0], ["I", "4j", 0, 0.2481, 0.5]], "relaxed_in": "r²SCAN+rVV10", "starting_structure": "a calculated one from the Alexandria database"}, "values": {"has_imaginary_modes": false, "highest_frequency_cm-1": 164, "optical_frequencies_at_gamma_cm-1": [34, 35, 52, 57, 57, 60, 75, 78, 79, 81, 91, 92, 123, 129, 129, 131, 144, 163], "highest_longitudinal_frequency_at_gamma_cm-1": 164, "frequencies_at_zone_boundary_cm-1": {"q = (1/2, 1/2, 0)": [20, 21, 31, 44, 45, 46, 56, 58, 60, 65, 75, 83, 83, 89, 102, 127, 127, 132, 138, 156, 159], "q = (1, 0, 0) ≡ (0, 1, 0)": [22, 23, 23, 30, 34, 49, 55, 61, 62, 74, 75, 84, 89, 100, 105, 122, 128, 131, 131, 144, 160], "q = (1/2, 1/2, 1/2)": [27, 35, 40, 48, 53, 57, 60, 61, 63, 69, 80, 82, 84, 88, 91, 127, 129, 133, 134, 144, 145], "q = (1, 0, 1/2)": [27, 31, 38, 38, 54, 55, 56, 57, 61, 76, 78, 79, 81, 89, 90, 121, 129, 135, 136, 144, 163], "q = (0, 0, 1/2)": [33, 34, 39, 45, 54, 55, 58, 61, 66, 74, 78, 81, 83, 86, 102, 120, 129, 131, 136, 136, 158]}, "dispersion_cm-1": {"(ζ, 0, 0)": {"ζ = 0": [0, 0, 0, 34, 35, 52, 57, 57, 60, 75, 78, 79, 81, 92, 99, 123, 129, 131, 144, 157, 163], "ζ = 1/4*": [13, 13, 18, 38, 42, 50, 53, 57, 60, 75, 77, 79, 80, 90, 100, 124, 129, 130, 144, 157, 160], "ζ = 1/2*": [20, 23, 26, 44, 45, 45, 56, 58, 60, 70, 75, 80, 84, 88, 102, 127, 127, 129, 144, 152, 159], "ζ = 3/4*": [23, 25, 28, 34, 35, 52, 52, 60, 64, 70, 75, 83, 89, 93, 104, 123, 129, 130, 139, 143, 160], "ζ = 1": [22, 23, 23, 30, 34, 49, 55, 61, 62, 74, 75, 84, 89, 100, 105, 122, 128, 131, 131, 144, 160]}, "(0, ζ, 0)": {"ζ = 0": [0, 0, 0, 34, 35, 52, 57, 57, 60, 75, 79, 81, 91, 92, 95, 123, 129, 131, 144, 155, 164], "ζ = 1/4*": [7, 8, 14, 33, 35, 52, 56, 57, 61, 75, 80, 80, 92, 93, 95, 123, 129, 131, 142, 153, 163], "ζ = 1/2*": [14, 15, 23, 30, 34, 53, 56, 56, 61, 75, 77, 84, 91, 95, 97, 122, 129, 131, 138, 150, 162], "ζ = 3/4*": [19, 20, 26, 30, 32, 50, 55, 60, 61, 75, 75, 85, 89, 97, 102, 122, 129, 131, 133, 146, 161], "ζ = 1": [22, 23, 23, 30, 34, 49, 55, 61, 62, 74, 75, 84, 89, 100, 105, 122, 128, 131, 131, 144, 160]}, "(0, 0, ζ)": {"ζ = 0": [0, 0, 0, 34, 35, 52, 57, 57, 75, 78, 79, 81, 87, 91, 92, 123, 129, 129, 144, 158, 163], "ζ = 1/8*": [12, 16, 25, 38, 43, 49, 57, 58, 71, 77, 79, 79, 88, 91, 93, 125, 128, 129, 142, 158, 159], "ζ = 1/4*": [23, 29, 42, 45, 45, 56, 57, 59, 64, 73, 76, 82, 85, 87, 98, 125, 129, 130, 137, 149, 158], "ζ = 3/8*": [31, 34, 41, 46, 53, 55, 58, 60, 68, 69, 80, 82, 83, 84, 101, 121, 129, 133, 135, 140, 158], "ζ = 1/2": [33, 34, 39, 45, 54, 55, 58, 61, 66, 74, 78, 81, 83, 86, 102, 120, 129, 131, 136, 136, 158]}}, "density_of_states": {"bin_width_cm-1": 10, "percent_of_modes": [0, 1, 6, 7, 8, 12, 9, 8, 13, 5, 1, 0, 7, 12, 5, 4, 0]}, "mean_frequency_cm-1": 83, "mean_frequency_by_element_cm-1": {"Na": 128, "Pb": 61, "I": 65}, "debye_temperature_of_the_mean_frequency_K": 159, "widest_gap_cm-1": 15, "branch_groups": [{"branches": 15, "range_cm-1": [0, 105], "kinetic_energy_percent": {"I": 76, "Pb": 19}}, {"branches": 6, "range_cm-1": [120, 164], "kinetic_energy_percent": {"Na": 88}}], "zero_point_energy_meV_per_atom": 15.4, "vibrational_free_energy_meV_per_atom": {"50 K": 13, "100 K": 3, "200 K": -33, "298 K": -80, "600 K": -271, "1000 K": -584}, "vibrational_entropy_J_per_K_mol_atoms": {"50 K": 12.3, "100 K": 25.6, "200 K": 41.6, "298 K": 51.3, "600 K": 68.6, "1000 K": 81.3}, "isochoric_heat_capacity_J_per_K_mol_atoms": {"50 K": 15.9, "100 K": 21.8, "200 K": 24.1, "298 K": 24.5, "600 K": 24.8, "1000 K": 24.9}, "isochoric_specific_heat_at_298_K_J_per_g_K": 0.226, "mean_on_site_force_constant_N_per_m": {"Na": 23, "Pb": 58, "I": 37}, "rms_displacement_along_one_axis_at_298_K_Å": {"Na": 0.181, "Pb": 0.154, "I": 0.156}, "rms_displacement_along_one_axis_at_0_K_Å": {"Na": 0.08, "Pb": 0.043, "I": 0.049}, "rms_displacement_by_axis_at_298_K_Å": {"Na": {"a": 0.18, "b": 0.188, "c": 0.175}, "Pb": {"a": 0.165, "b": 0.155, "c": 0.141}, "I": {"a": 0.153, "b": 0.161, "c": 0.153}}}, "ground_state": {"method": "r²SCAN+rVV10", "program": "dft", "energy_above_hull_meV_per_atom": 2, "magnetic_order": "none"}, "notes_on_the_results": {"notes": ["The zone's boundary is listed only where a wave doubles the cell. The softest mode there has 55% of its kinetic energy on I and 44% on Pb, and moves the atoms mostly along c."]}, "run_times": {"this_property": ["r²SCAN+rVV10 single point, 11 runs (7 atoms, 96 k-points): 21 to 41 s each on 4 vCPUs (Intel Xeon), summing to 4.4 min.", "r²SCAN+rVV10 single point, 27 runs (14 atoms, 48 k-points): 9 to 33 s each on 16 vCPUs, summing to 9.6 min.", "r²SCAN DFPT permittivity and Born charges with their ground state (7 atoms, 32 k-points, 150-point k-mesh for the density and further k-points of its own for the field's response): 72 s on 4 vCPUs (Intel Xeon).", "phonopy, phonon spectrum and thermal properties from given force constants (7 atoms): 1 s on 4 vCPUs (AMD EPYC).", "phonopy, phonon density of states from given force constants (7 atoms): 2 s on 4 vCPUs (AMD EPYC).", "phonopy, phonon dispersion from given force constants (7 atoms): 2 s on 4 vCPUs (AMD EPYC).", "Together these used 2.9 vCPU-hours."]}}